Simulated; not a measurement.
{"formula": "S8O", "space_group": "Pca2_1", "property": "spin–orbit splittings at the band edges", "method": {"name": "r²SCAN with spin–orbit coupling", "program": "dft", "known_error": "In our tests on 11 semiconductors with no atom heavier than tellurium, r²SCAN's split-off energies were typically 5% under the measured ones (in Carrier and Wei, arXiv:cond-mat/0403409), while its gaps are usually too narrow, and its spin splittings have had only one test against measurement (Sakano et al., arXiv:1205.3005)."}, "notes": ["The bands, and so the gap, were made self-consistent with spin–orbit coupling, with no atom moved.", "Coordinates of k are in the reciprocal axes of the conventional cell.", "The remaining notes are on the crystal's structure and ground state.", "In a crystal of molecules, the gap in r²SCAN+rVV10 was typically 35 to 45% narrower than by G₀W₀ in our tests."], "structure": {"cell": {"a": 13.177, "b": 8.01, "c": 7.91}, "sites": [["S", "4a", 0.0214, 0.0275, 0], ["S", "4a", 0.0311, 0.5342, 0.4914], ["S", "4a", 0.0915, 0.1406, 0.5696], ["S", "4a", 0.093, 0.3235, 0.3882], ["S", "4a", 0.121, 0.4524, 0.9201], ["S", "4a", 0.1457, 0.986, 0.1382], ["S", "4a", 0.2043, 0.5668, 0.0969], ["S", "4a", 0.2353, 0.8135, 0.9755], ["O", "4a", 0.1809, 0.8092, 0.8117]], "relaxed_in": "r²SCAN+rVV10", "starting_structure": "a measured one from the Crystallography Open Database"}, "values": {"r²SCAN_gap_without_the_coupling_eV": 2.44, "r²SCAN_gap_with_the_coupling_eV": 2.44, "valence_top_at": "near k = (0, 0.5, 0.42)", "conduction_bottom_at": "Γ", "valence_spin_splitting_meV": 0, "conduction_spin_splitting_meV": 0, "conduction_spin_splitting_coefficient_α_eV_Å": "under 0.05"}, "ground_state": {"method": "r²SCAN+rVV10", "program": "dft", "energy_above_hull_meV_per_atom": 48, "magnetic_order": "none"}, "notes_on_the_results": {"notes": ["Without the coupling, neither edge is a threefold level that lies clear of the other bands, so no split-off energy is given.", "Spins at the valence edge: the band's two branches lie within 1 meV of each other. The edge lies 0.066 Å⁻¹ from the zone-boundary point k = (0, 0.5, 0.5), where time reversal makes them meet, and 11 meV higher than the band there. That is more than the splitting, so the edge has been moved by something else, and no linear coefficient describes it.", "Spins at the conduction edge: the band's two branches lie within 1 meV of each other. Near Γ they have no splitting that is linear in k, or one with a coefficient under 0.05 eV Å. The fit gives about 0.014, which is too small to be resolved here."]}, "run_times": {"this_property": ["r²SCAN single point, 2 runs (36 atoms): 27 s (18 k-points) and 41 s (75 k-points) on 4 vCPUs.", "r²SCAN single point with band energies, 3 runs (36 atoms, 18 k-points): from 67 s (bands at 15 k-points) to 75 s (bands at 13 k-points) on 4 vCPUs (Intel Xeon), summing to 3.5 min.", "r²SCAN+SOC single point with band energies (36 atoms, 18 k-points, with a search for the band edges over many further k-points): 5.6 min on 16 vCPUs (Intel Xeon).", "Together these used 1.8 vCPU-hours."]}}